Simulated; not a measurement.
{"formula": "VFe6Rh", "space_group": "P4/mmm", "property": "Bader charges", "method": {"name": "r²SCAN, with Bader's analysis of the density", "program": "our DFT code", "known_error": "In our tests on over 100 crystals, our DFT code's and VASP's mean charges of an element differed by 0.01 e in the median, and by about 0.3 e at most, in perchlorates, where our DFT code's match a calculation with all the electrons."}, "notes": ["Sites are numbered by element in the order of the structure's list, and are given only where an element's atoms differ by 0.05 e or more.", "A Bader charge is not an oxidation state: in a salt it's usually smaller, and in an alloy it also counts how the atoms share the space.", "Our own script averages the atoms' charges, and gives any maximum of the density on a bond between two like atoms of a non-metal or metalloid to those atoms.", "Electrons between the atoms, as in an electride, count as an atom's unless the density has a maximum there.", "The remaining notes are on the crystal's structure and ground state.", "r²SCAN puts the magnetic metals Cr, Fe and Co too low in energy beside many of their compounds, so one that has been made can seem unstable, most of all where that element is among its competing phases.", "r²SCAN can give a metal moments that are too large, or that the real one lacks, and can choose the wrong order."], "caution": "The crystal's structure or ground state is in some doubt; see the notes after the results.", "values": {"mean_charges_e": {"V": 0.85, "Fe": 0.0, "Rh": -0.84}, "charges_of_unlike_sites_e": {"Fe1": 0.06, "Fe2": -0.12, "Fe3": 0.02}, "mean_basin_volumes_Å3": {"V": 10.5, "Fe": 12.0, "Rh": 16.5}}, "structure": {"cell": {"a": 4.102, "c": 5.877}, "sites": [["V", "1a", 0, 0, 0], ["Fe", "1b", 0, 0, 0.5], ["Fe", "1c", 0.5, 0.5, 0], ["Fe", "4i", 0, 0.5, 0.2473], ["Rh", "1d", 0.5, 0.5, 0.5]], "relaxed_in": "r²SCAN", "starting_structure": "a calculated one from the Open Quantum Materials Database"}, "ground_state": {"method": "r²SCAN", "program": "our DFT code", "energy_above_hull_meV_per_atom": 23, "magnetic_order": "ferrimagnetic"}, "notes_on_the_results": {"notes": ["The remaining notes are on the crystal's structure and ground state.", "The ground state leaves out spin–orbit coupling, which is strong on Rh, and can change or remove the moments, and with them the order and any gap."]}, "run_times": {"this_property": ["Our DFT code, r²SCAN single point with Bader charges (8 atoms, 864 k-points, spin-polarised): 1.7 min on 4 vCPUs (AMD EPYC)."]}}